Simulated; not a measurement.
{"formula": "Li3TmBi2Se6", "space_group": "C2/m", "property": "relaxed structure and formation energy", "method": {"name": "r²SCAN", "program": "Our DFT code, and our DFT code for spin–orbit coupling", "known_error": "On compounds of trivalent lanthanides with 4f in the core in our tests, it missed measured volumes by 1.5% and five formation enthalpies by 0.1 eV per atom on average. Its competing phases and elements may have used any of our builds. Put on one zero, their energies agreed within 0.13 meV per atom in nine of ten, but about one magnetic run in fifty ended in another state."}, "notes": ["A learned potential took the relaxation's first steps, and DFT finished it. No distortion of lower symmetry was looked for, except any that an order of spins or orbitals brings, so the crystal may be unstable against one.", "The values with spin–orbit coupling rest on a further run, with no atom moved. All the others leave it out. In our tests on four compounds of Pb, formation energies lay 0.12 eV per atom below measured enthalpies on average without the coupling, and 0.03 below with it.", "The hull is built from a list of measured and predicted phases of these elements, in the same method. Most of those were relaxed by a learned potential and then loosely by DFT, which in a few left the potential's cell as it was.", "A label such as Li1 counts that element's sites, in the structure's order.", "Our list of phases has no other structure of this formula, so none was compared.", "Tm is calculated as trivalent, with its 4f electrons held in the core, so their moment and levels are left out. Its PAW file is pslibrary's, regenerated with an added f projector that was set by agreement with VASP.", "Without spin–orbit coupling, the gap in r²SCAN of a compound of Pb, Bi or Po can be far wider than the real one, as it is in PbTe and Bi₂Te₃.", "With spin–orbit coupling a gap in r²SCAN is usually too narrow, so it needn't be nearer the real one than the gap without."], "structure": {"cell": {"a": 7.081, "b": 12.288, "c": 6.964, "beta": 109.81}, "sites": [["Li", "2a", 0, 0, 0], ["Li", "4g", 0, 0.3216, 0], ["Tm", "2d", 0, 0.5, 0.5], ["Bi", "4h", 0, 0.1652, 0.5], ["Se", "4i", 0.2617, 0, 0.7562], ["Se", "8j", 0.247, 0.3386, 0.7571]], "relaxed_in": "r²SCAN", "before_relaxation": {"source": "a calculated one from the Alexandria database", "space_group": "C2/m", "cell": {"a": 7.114, "b": 12.349, "c": 6.98, "beta": 109.89}, "sites": [["Li", "2a", 0, 0, 0], ["Li", "4g", 0, 0.3211, 0], ["Tm", "2d", 0, 0.5, 0.5], ["Bi", "4h", 0, 0.1651, 0.5], ["Se", "4i", 0.2627, 0, 0.7589], ["Se", "8j", 0.2477, 0.3386, 0.7588]]}}, "values": {"formation_energy_eV_per_atom": -1.192, "energy_above_hull_meV_per_atom": 6, "band_gap_eV": 1.99, "gap_is_direct": false, "least_direct_gap_eV": 2.3, "density_g_per_cm3": 6.3, "volume_Å3_per_atom": 23.75, "magnetic_order_without_4f_moments": "none", "formation_energy_with_spin_orbit_eV_per_atom": -1.139, "band_gap_with_spin_orbit_eV": 1.34, "least_direct_gap_with_spin_orbit_eV": 1.72, "dimensions_of_bonding": 3, "is_polar": false, "nearest_neighbours_Å": {"Li–Se": 2.81, "Tm–Se": 2.84, "Bi–Se": 2.92}, "neighbours": {"Li1": "6 Se (4 at 2.82 and 2 at 2.91 Å) [LiSe₆ octahedron]", "Li2": "6 Se (2 at 2.81, 2 at 2.82 and 2 at 2.93 Å) [LiSe₆ octahedron, angles 83 to 95°]", "Tm": "6 Se at 2.84 Å [TmSe₆ octahedron]", "Bi": "6 Se (2 at 2.92, 2 at 2.93 and 2 at 2.95 Å) [BiSe₆ octahedron]", "Se1": "1 Tm at 2.84 Å, 3 Li (1 at 2.91 and 2 at 2.93 Å) and 2 Bi at 2.92 Å", "Se2": "3 Li (1 at 2.81 and 2 at 2.82 Å), 1 Tm at 2.84 Å and 2 Bi at 2.93 and 2.95 Å"}, "shortest_distances_of_other_pairs_Å": {"Li–Li": 3.95, "Li–Bi": 3.98}, "lowest_mixture_of_other_formulas": [{"formula": "LiBiSe2", "space_group": "R-3m", "share_of_atoms": 0.667, "formation_energy_eV_per_atom": -0.82, "structure_is_by_analogy": true}, {"formula": "LiTmSe2", "space_group": "R-3m", "share_of_atoms": 0.333, "formation_energy_eV_per_atom": -1.955, "structure_is_by_analogy": true}], "energy_above_that_mixture_meV_per_atom": 6}, "notes_on_the_results": {"notes": ["Through its 6 Se, each Li shares edges with 6 Li, 2 Tm and 4 Bi, and corners with 2 Tm and 4 Bi. Through its 6 Se, Tm shares edges with 6 Li and 6 Bi, and corners with 6 Li. Through its 6 Se, Bi shares edges with 6 Li, 3 Tm and 3 Bi, and corners with 6 Li.", "The formation energy is relative to bcc Li, hcp Tm (with weak ferromagnetic 5d moments in r²SCAN; another order or stacking of that metal may lie slightly lower), rhombohedral Bi and trigonal Se.", "Formation energies here have false steps from one lanthanide to the next. The energy above the hull mostly cancels these steps. These calculations overstate the lanthanides' contraction. In our r²SCAN tests against measured cells, insulators' volumes were typically 2% too large with Pr or Nd and 1 to 2% too small with Dy to Tm, against 0.5% too large with Y, La or Lu. Tm's empty 4f level may really lie below the conduction band, and narrow the gap.", "No moments survive from a start with parallel spins.", "The band gap is indirect, from the zone-boundary point k = (0, 1, 0) to a point near k = (0, 0, 0.2). The least direct gap lies at the zone-boundary point k = (0, 1, 0). Here k is in the reciprocal axes of the conventional cell.", "The earlier builds can't add it with PAW files that hold 4f electrons in the core. The two runs' gaps are 1.34 eV with the coupling and 1.99 eV without it, and the gap that is given adds that change to the ground state's own."]}, "run_times": {"relaxation_and_ground_state": ["The learned potential PET-OMat, first guess at the structure, which DFT may not use (12 atoms): 12 s on 4 vCPUs (Intel Xeon).", "Our DFT code, r²SCAN single point, 2 runs (12 atoms): 25 s (135 k-points) and 28 s (36 k-points, spin-polarised) on 4 vCPUs (Intel Xeon).", "Our DFT code, r²SCAN relaxation (12 atoms, 36 k-points, 5 steps): 22 s on 4 vCPUs (Intel Xeon).", "Our DFT code, r²SCAN single point with band energies (12 atoms, 36 k-points, bands at 66 k-points): 9 s on 16 vCPUs (Intel Xeon).", "Our DFT code, r²SCAN single point with band energies (12 atoms, 36 k-points, bands at 17 k-points): 18 s on 4 vCPUs (Intel Xeon).", "Our DFT code, r²SCAN single point with band energies (12 atoms, 3×3×3 k-mesh, bands at 10 k-points): 17 s on 4 vCPUs (Intel Xeon).", "Our DFT code, r²SCAN+SOC single point with band energies (12 atoms, 3×3×3 k-mesh, bands at 10 k-points, with a search for the band edges over many further k-points): 2.8 min on 4 vCPUs (Intel Xeon).", "Together these used 22 vCPU-minutes."]}}